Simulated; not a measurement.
{"material": "amorphous SiO₂/largely crystalline HfO₂ with an oxide layer of 50% Dy and 50% Ga", "family": "dipole layers between amorphous silica and largely crystalline hafnia", "design": {"dopant": "Ga", "codopant": "Dy", "share": 50}, "added_cations_1e14_per_cm2": {"Dy": 3.63, "Ga": 3.63}, "method": "Learned potentials made this structure. NEP89 quenched the two films, and PET-MAD relaxed them, and then, with every mass set to 25 u, melted the middle of the stack at 5000 K, held it at 3200 K for 4.5 ps, cooled it to 1400 K in 9 ps and then to 100 K, and relaxed it. r²SCAN in our DFT code at 500 eV (PAW, Γ point, dipole correction) then relaxed it for up to 12 steps, towards 0.12 eV/Å. Atoms tagged 0 stayed where the potentials put them, and those tagged 2 moved as one body. The undoped stacks' and crystalline oxides' values were calculated beforehand in our DFT code, with the same PAW files. A threshold shift is the vacuum step of a blank, which is the same stack with a layer of HfO₂, less this stack's. The learned potential is poor for open 4f shells, so it melted Y in place of Dy, and only the DFT relaxation tells the two apart. There Dy is trivalent, with its 4f electrons held in the core, so their levels are left out of the gap.", "check_against_measurements": "This method missed its check: for six elements, differences between mean shifts were 0.32 V off, where 0.25 was allowed and predicting no change gives 0.44. That supports a large change's direction, and not its size. The other quantities are unchecked. Measured with Dy alone, in other stacks: about −0.25 V from a 1 nm cap, of which an unknown share reached the interface (Van Elshocht et al., Journal of Vacuum Science and Technology B 27, 209, 2009). No measured shift was compared for Ga.", "limits": "There is no silicon channel, gate metal or fixed charge, and the layer was put at the interface by hand. The potentials have no explicit long-range electrostatics. PET-MAD's energies favour large dipoles more than r²SCAN's do, so it probably exaggerates differences between layers. The slab's free faces can set its gap. The melt's height is fixed by an assumed volume for each oxide, which the added thickness mostly repeats.", "note": "This is one small glass. Its step scatters from glass to glass by 0.6 to 1.2 V, depending on the layer, so only the mean of many is a prediction. A state's shares are as our DFT code divides it among the atoms, and another division would give other shares.", "caution": "Some of these results are doubtful; see the notes after them.", "zero_of_the_shifts": "The blank only adds HfO₂ to HfO₂, which should shift nothing, yet its vacuum step lies 0.26 ± 0.05 V from that of the stack with no layer, for an unknown cause. So the zero of these shifts is unsure by about that much, and those from the blank were mostly more negative than the measured ones. This layer's mean shift is negative from the blank and positive from the stack with no layer, so the calculation doesn't show which way it moves a threshold.", "threshold_shift_of_all_cells_V": {"mean": -0.204, "standard_error": 0.069, "cells": 127, "mean_from_the_stack_with_no_layer": 0.061}, "r2SCAN": {"vacuum_step_hafnia_less_silica_eV": -1.539, "slab_gap_eV": 3.885, "highest_filled_state_shares": {"Si": 0.0, "O": 0.95, "Hf": 0.04, "Dy": 0.0, "Ga": 0.0}, "lowest_empty_state_shares": {"Si": 0.0, "O": 0.42, "Hf": 0.56, "Dy": 0.01, "Ga": 0.01}, "threshold_shift_V": -0.394, "largest_force_left_eV_per_angstrom": 0.111, "dopants": {"Dy": {"effective_coordination_number": 5.23, "oxygen_bond_angstrom": 2.268, "share_of_its_oxygens_on_Si": 0.29, "share_of_its_oxygens_on_Hf": 0.67}, "Ga": {"effective_coordination_number": 3.95, "oxygen_bond_angstrom": 1.847, "share_of_its_oxygens_on_Si": 0.43, "share_of_its_oxygens_on_Hf": 0.43}}, "Si_O_Si_bridges": 42, "oxygens_on_one_Si": 12, "O_O_bonds": 0}, "structure_from_the_learned_potentials": {"cell_angstrom": [10.5, 10.5, 29.0], "elements": "Si O O O O Si Si O O O Si O Si O O Si Si O Si Si O O O O O O O Si O O Si O O O O O O O Si O Si Si O O Si O Si O O O O Si O O O O Si O O O Si O O Si O O Si O O Si Si Si O Hf Hf O O O O O O O O Hf O Hf O O O O O Hf O Hf O Hf O O O O O Hf Hf O O Hf Hf O O O O O Hf Hf O O O O Hf Hf O O O O Hf Hf O O O O Hf Hf O O Hf Hf O Hf Hf O O O Hf O O Dy Ga O Dy Ga Ga O O O O O Ga O O O O O Dy Dy", "tags": "00000101101101110010101010110010110000110110010101101101111000011010010022122212111111222121212112212111221211122211112212211211122222211221221111111111111111111111", "positions_angstrom": [[2.89, 8.423, 5.873], [7.888, 6.806, 6.221], [8.286, 2.009, 7.199], [9.665, 8.575, 5.725], [4.387, 8.602, 5.298], [0.134, 1.32, 13.024], [6.776, 9.222, 8.754], [4.215, 3.742, 9.57], [9.427, 0.236, 13.197], [8.072, 8.752, 7.89], [8.92, 9.555, 14.14], [2.46, 4.186, 11.326], [1.938, 3.24, 6.94], [6.672, 10.203, 10.009], [9.106, 6.184, 13.8], [7.927, 6.37, 9.685], [1.843, 8.073, 8.414], [3.144, 2.26, 6.46], [8.324, 6.953, 12.598], [1.388, 6.0, 6.415], [5.777, 2.014, 10.615], [4.971, 0.527, 5.708], [4.081, 10.27, 10.391], [1.742, 9.541, 5.516], [6.809, 5.348, 10.353], [8.966, 5.626, 8.409], [8.856, 6.741, 11.06], [8.483, 5.84, 15.295], [0.643, 9.047, 7.873], [0.4, 2.81, 6.636], [0.75, 1.142, 10.128], [2.182, 4.626, 6.177], [4.844, 7.139, 11.352], [1.472, 0.519, 13.447], [7.006, 9.18, 5.463], [5.868, 2.868, 6.152], [1.496, 6.551, 7.946], [10.315, 5.756, 6.117], [2.723, 9.427, 10.84], [6.914, 7.668, 9.491], [8.16, 8.385, 6.296], [5.483, 0.454, 10.873], [0.029, 2.648, 13.921], [10.125, 0.452, 6.245], [8.85, 5.644, 6.786], [2.226, 1.842, 10.172], [0.329, 9.528, 6.335], [2.408, 8.113, 9.918], [4.987, 1.571, 8.211], [10.457, 1.704, 11.414], [2.912, 4.741, 13.907], [9.874, 1.693, 7.217], [1.283, 10.154, 10.533], [5.675, 0.254, 12.484], [2.157, 7.042, 5.438], [6.788, 6.43, 12.713], [5.764, 5.854, 11.515], [3.739, 2.439, 12.864], [8.085, 8.52, 13.09], [5.635, 9.435, 7.628], [4.702, 1.822, 6.619], [6.578, 3.609, 8.514], [3.113, 8.473, 7.49], [3.518, 4.003, 12.581], [3.409, 2.176, 18.694], [1.97, 3.516, 8.525], [2.684, 3.366, 9.942], [10.328, 1.296, 8.702], [8.047, 4.34, 6.322], [5.428, 2.767, 9.239], [7.188, 3.207, 7.044], [5.518, 9.542, 6.014], [3.382, 2.008, 21.875], [10.381, 0.538, 23.268], [10.35, 9.705, 19.45], [6.877, 2.008, 21.879], [5.126, 4.495, 23.645], [5.132, 6.936, 23.696], [3.29, 9.916, 18.142], [5.133, 9.745, 23.641], [2.133, 2.066, 16.348], [0.255, 3.581, 17.767], [4.689, 5.691, 19.456], [3.478, 0.3, 19.801], [1.537, 3.21, 20.076], [0.082, 4.612, 19.488], [10.378, 4.536, 21.688], [10.376, 7.259, 21.882], [10.386, 9.787, 21.684], [5.834, 9.37, 17.411], [1.634, 9.742, 23.639], [0.743, 7.562, 16.018], [3.378, 4.536, 21.689], [3.43, 4.102, 19.614], [10.379, 2.01, 21.882], [7.118, 2.07, 19.273], [1.508, 8.526, 20.1], [3.379, 7.257, 21.885], [8.627, 4.495, 23.643], [8.904, 5.748, 19.236], [6.884, 7.255, 21.876], [3.539, 6.256, 15.222], [8.759, 7.258, 17.936], [0.199, 8.127, 17.864], [1.633, 1.684, 23.691], [3.382, 0.538, 23.266], [5.715, 7.561, 16.724], [8.625, 6.94, 23.702], [3.782, 7.204, 17.106], [8.312, 9.212, 17.846], [8.539, 3.331, 20.046], [3.385, 9.782, 21.684], [6.88, 5.789, 23.272], [8.628, 3.125, 22.17], [5.378, 3.332, 20.107], [1.398, 0.591, 19.72], [5.021, 8.611, 20.087], [2.317, 8.158, 14.927], [6.878, 0.54, 23.27], [8.629, 8.375, 22.167], [6.703, 3.954, 18.003], [1.627, 4.492, 23.644], [8.633, 9.748, 23.635], [1.914, 5.555, 19.238], [6.673, 5.155, 19.56], [1.629, 8.373, 22.167], [10.237, 0.548, 17.694], [8.272, 0.486, 19.709], [7.195, 1.463, 17.369], [5.127, 1.688, 23.698], [5.128, 3.127, 22.17], [5.132, 8.373, 22.168], [1.623, 6.934, 23.697], [6.88, 9.785, 21.687], [10.374, 5.788, 23.273], [6.847, 9.434, 19.413], [5.474, 2.316, 15.387], [1.63, 3.126, 22.168], [3.376, 5.787, 23.275], [6.756, 7.023, 18.523], [8.627, 1.688, 23.697], [6.88, 4.533, 21.688], [1.28, 1.888, 18.101], [7.831, 4.398, 15.331], [3.124, 9.021, 12.37], [3.224, 7.49, 19.175], [8.521, 0.291, 16.894], [4.13, 10.49, 14.757], [5.435, 8.501, 12.89], [4.859, 1.452, 13.851], [2.572, 9.748, 14.011], [5.026, 7.641, 14.773], [10.06, 8.659, 14.874], [9.733, 6.093, 16.353], [7.58, 7.02, 16.004], [5.067, 5.243, 16.016], [6.272, 3.84, 16.129], [4.974, 4.628, 12.198], [7.961, 10.213, 15.246], [5.551, 0.663, 19.455], [1.732, 5.792, 15.979], [8.705, 8.397, 20.054], [1.174, 3.67, 15.354], [4.723, 0.697, 16.892]]}, "structure_after_r2SCAN": {"cell_angstrom": [10.5, 10.5, 29.0], "elements": "Si O O O O Si Si O O O Si O Si O O Si Si O Si Si O O O O O O O Si O O Si O O O O O O O Si O Si Si O O Si O Si O O O O Si O O O O Si O O O Si O O Si O O Si O O Si Si Si O Hf Hf O O O O O O O O Hf O Hf O O O O O Hf O Hf O Hf O O O O O Hf Hf O O Hf Hf O O O O O Hf Hf O O O O Hf Hf O O O O Hf Hf O O O O Hf Hf O O Hf Hf O Hf Hf O O O Hf O O Dy Ga O Dy Ga Ga O O O O O Ga O O O O O Dy Dy", "tags": "00000101101101110010101010110010110000110110010101101101111000011010010022122212111111222121212112212111221211122211112212211211122222211221221111111111111111111111", "positions_angstrom": [[2.89, 8.423, 5.873], [7.888, 6.806, 6.221], [8.286, 2.009, 7.199], [9.665, 8.575, 5.725], [4.387, 8.602, 5.298], [-0.112, 1.232, 12.911], [6.776, 9.222, 8.754], [4.208, 3.706, 9.593], [9.158, 0.166, 12.981], [8.072, 8.752, 7.89], [8.604, 9.499, 13.913], [2.346, 4.149, 11.266], [1.938, 3.24, 6.94], [6.665, 10.185, 10.014], [8.909, 6.091, 13.698], [7.837, 6.319, 9.64], [1.843, 8.073, 8.414], [3.144, 2.26, 6.46], [8.141, 6.857, 12.488], [1.388, 6.0, 6.415], [5.777, 1.978, 10.608], [4.971, 0.527, 5.708], [4.064, 10.212, 10.341], [1.742, 9.541, 5.516], [6.676, 5.315, 10.28], [8.966, 5.626, 8.409], [8.755, 6.638, 11.0], [8.147, 5.658, 15.106], [0.643, 9.047, 7.873], [0.4, 2.81, 6.636], [0.736, 1.118, 10.089], [2.182, 4.626, 6.177], [4.682, 7.04, 11.233], [1.206, 0.431, 13.384], [7.006, 9.18, 5.463], [5.868, 2.868, 6.152], [1.496, 6.551, 7.946], [10.315, 5.756, 6.117], [2.68, 9.408, 10.786], [6.866, 7.65, 9.453], [8.16, 8.385, 6.296], [5.452, 0.42, 10.847], [-0.307, 2.55, 13.793], [10.125, 0.452, 6.245], [8.85, 5.644, 6.786], [2.223, 1.792, 10.129], [0.329, 9.528, 6.335], [2.382, 8.069, 9.914], [4.987, 1.571, 8.211], [10.377, 1.673, 11.323], [2.672, 4.449, 13.851], [9.874, 1.693, 7.217], [1.246, 10.123, 10.471], [5.582, 0.17, 12.452], [2.157, 7.042, 5.438], [6.613, 6.328, 12.633], [5.596, 5.757, 11.436], [3.621, 2.276, 12.63], [7.839, 8.437, 12.87], [5.635, 9.435, 7.628], [4.702, 1.822, 6.619], [6.578, 3.609, 8.514], [3.113, 8.473, 7.49], [3.376, 3.853, 12.515], [2.946, 1.847, 18.482], [1.97, 3.516, 8.525], [2.668, 3.323, 9.922], [10.328, 1.296, 8.702], [8.047, 4.34, 6.322], [5.437, 2.754, 9.246], [7.188, 3.207, 7.044], [5.518, 9.542, 6.014], [2.877, 1.652, 21.591], [9.876, 0.182, 22.984], [9.881, 9.421, 19.193], [6.372, 1.652, 21.595], [4.621, 4.14, 23.361], [4.627, 6.581, 23.412], [2.788, 9.651, 17.845], [4.628, 9.389, 23.357], [1.775, 1.814, 16.163], [-0.179, 3.282, 17.472], [4.2, 5.376, 19.192], [2.993, -0.057, 19.54], [1.035, 2.877, 19.788], [-0.409, 4.281, 19.206], [9.873, 4.18, 21.404], [9.871, 6.903, 21.598], [9.882, 9.431, 21.4], [5.378, 9.142, 17.188], [1.129, 9.386, 23.355], [0.321, 7.408, 15.787], [2.874, 4.181, 21.405], [2.951, 3.782, 19.343], [9.874, 1.655, 21.598], [6.621, 1.768, 19.047], [1.038, 8.206, 19.836], [2.875, 6.901, 21.601], [8.122, 4.14, 23.359], [8.428, 5.432, 19.006], [6.379, 6.899, 21.592], [3.148, 6.124, 14.993], [8.332, 7.0, 17.755], [-0.241, 7.908, 17.638], [1.129, 1.328, 23.407], [2.877, 0.182, 22.982], [5.321, 7.328, 16.488], [8.12, 6.584, 23.419], [3.374, 6.983, 16.866], [7.847, 8.936, 17.576], [8.072, 2.998, 19.775], [2.881, 9.426, 21.4], [6.375, 5.433, 22.988], [8.123, 2.77, 21.886], [4.89, 3.016, 19.825], [0.92, 0.279, 19.481], [4.503, 8.298, 19.806], [1.927, 8.019, 14.738], [6.374, 0.184, 22.986], [8.124, 8.02, 21.883], [6.26, 3.699, 17.754], [1.122, 4.136, 23.36], [8.129, 9.392, 23.352], [1.425, 5.227, 18.965], [6.202, 4.879, 19.306], [1.124, 8.017, 21.883], [9.761, 0.28, 17.447], [7.767, 0.169, 19.467], [6.682, 1.151, 17.165], [4.622, 1.333, 23.414], [4.624, 2.772, 21.886], [4.628, 8.018, 21.885], [1.118, 6.578, 23.413], [6.375, 9.429, 21.403], [9.87, 5.432, 22.989], [6.345, 9.141, 19.134], [5.083, 2.202, 15.254], [1.125, 2.77, 21.884], [2.872, 5.431, 22.991], [6.301, 6.751, 18.286], [8.123, 1.332, 23.413], [6.376, 4.177, 21.404], [0.825, 1.573, 17.855], [7.467, 4.23, 15.073], [3.017, 9.001, 12.314], [2.744, 7.157, 18.91], [8.041, 0.028, 16.669], [3.847, 10.364, 14.645], [5.258, 8.407, 12.769], [4.633, 1.284, 13.728], [2.298, 9.632, 13.923], [4.633, 7.507, 14.553], [9.71, 8.618, 14.697], [9.351, 5.87, 16.219], [7.206, 6.825, 15.773], [4.738, 5.155, 15.795], [5.899, 3.719, 15.888], [4.809, 4.566, 12.198], [7.553, 10.105, 14.957], [5.05, 0.362, 19.222], [1.317, 5.656, 15.686], [8.237, 8.068, 19.766], [0.852, 3.491, 15.236], [4.297, 0.544, 16.747]]}, "notes_on_the_results": {"known_limit": "Where our DFT code holds a lanthanide's 4f shell in the core, it uses pslibrary's PAW files with an added f projector. That projector was set by agreement with VASP, so a repeat in VASP isn't wholly independent. "}, "run_times": ["melt and quench of 2 cells with the learned potential PET-MAD, 64 runs (164 atoms): 2,379 to 7,115 s each on 4 vCPUs (AMD EPYC, Intel Xeon).", "r²SCAN relaxation in our DFT code, 128 runs (164 atoms): 133 to 1,207 s each on 16 vCPUs (AMD EPYC, Intel Xeon).", "HSE06 single point in our DFT code, 4 runs (164 atoms): 446 to 975 s each on 16 vCPUs (AMD EPYC, Intel Xeon)."]}